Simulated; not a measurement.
{"title": "Selective deposition: binding and first reactions of OctSH [1-octanethiol] on bare W(110)", "notation": "A star marks what is bound to the surface.", "series": [{"series": "Selective deposition: OctSH [1-octanethiol] on each surface", "what_changes": "the surface"}, {"series": "Selective deposition: each inhibitor on bare W(110)", "what_changes": "the inhibitor"}], "method": {"slab": "The slab was cut from the bulk crystal, with 4 atomic layers. The lowest 2 are held at the bulk's places. Its pattern was then repeated in a wider cell. For this record DFT relaxed all but the 42 held atoms of the slab's 84 (W₈₄), in a periodic cell of 12.94 by 12.94 Å at 118° (1.48 nm²) that is 30 Å high.", "dft": "Plane-wave PAW DFT, with a cutoff of 510 eV (around which the plane waves fade out), a 3×3 mesh of k-points shifted from Γ by 0.5 and 0.5 of a step, Gaussian smearing of 0.2 eV and a dipole correction. Each gas is one molecule in a box, at the same cutoff. Structures were converged on r²SCAN+rVV10's own forces, to 0.03 eV/Å unless a doubt says otherwise, by our optimiser, in which a learned potential only chooses the next point. Each energy is then a single point with a search for lower electronic states, magnetic ones included. The values in optB88-vdW, rev-vdW-DF2 and RPBE are such single points on r²SCAN+rVV10's structures, and not those methods' own minima or saddles. RPBE has no dispersion term, so can put a state that dispersion binds, as it does a large adsorbed molecule, far too high.", "search_for_poses": "Poses of the whole molecule were proposed by the learned potential PET-MAD-S 1.6.0 and another learned potential, from 240 starts and by brief heating. DFT relaxed 7 of the lowest. The bound state is the lowest that stayed whole, of those and of the reactions' own starts, and a lower one may exist.", "search_for_reactions": "The sorts of reaction were chosen by rule, from the molecule's groups and the face's sites. Each was searched with the potential PET-MAD (PET-MAD-S 1.6, learned from r²SCAN without spin), with D3(BJ) added, from many docked starts at a few sites of each kind and from the lowest poses, by climbing from half-made bonds and by driving them. DFT followed the likeliest paths of the likeliest sorts, going by their tops and by how firmly their products are held. A product is its own path's, and a lower one may lie at another site. A saddle has a negative curvature in DFT, and was followed down on both sides. No barrier was searched for between the gas, the bound state and a path's own start. A lower path, or another reaction altogether, may exist.", "warnings": "The optimiser's points go through the program's interface for dynamics, which can warn of a trajectory's energy whenever the search jumps to an unrelated structure. A real change of electronic state at a given structure shows against its single point, and is then listed as a doubt.", "states": "All of these are r²SCAN+rVV10's, unless a key names another method. An atom's number is its place in the cell, and a bonded neighbour is any atom within about 1.3 times the sum of the covalent radii, which at a saddle can be a mere contact. Energies count from the surface before the step, with any arriving gas far away. An imaginary wavenumber is from DFT's curvature along a direction that the optimiser's model gave, so its size is a lower limit. Where a molecule has no bound empty level, its LUMO is a state of its box. A d band's centre is taken from 10 eV below the Fermi level to 5 eV above. The dipole is the whole cell's, and is positive where its positive end is on top. Lists of vibrations hold the other atoms still, and so can give a smaller imaginary one. Positions are those of the molecule and the atoms that hold it, with the vacuum along +z."}, "known_errors": ["This method's transition states missed our check against measurements: r²SCAN+rVV10 put 18 of 19, mostly of small molecules on silicon and metals, lower against the gas than experiments do, and was off by 0.38 eV on average (76% of their mean size, or 3.7 decades in a rate at 250 °C), and rev-vdW-DF2 by 0.30 eV (59%). A second check judged r²SCAN+rVV10's mean errors by pass marks that we fixed beforehand. Its measurements are mostly of small molecules, and its desorptions mostly of weakly bound ones, near 200 K. The 55 free-energy barriers to desorption from metals were 22% off, mostly too high, which passes, but is no better than guessing one value for all (rev-vdW-DF2 was 30% off, mostly too low, and misses). Without Au and Ag r²SCAN+rVV10's error is 32%, which would miss. The 31 on bare oxides and graphite were 18% off, which passes (rev-vdW-DF2 was 29% off, and misses). The 20 prefactors of desorption were 1.5 decades off, mostly too high, which only just passes, but is no better than guessing one value for all. The 16 free-energy barriers to a first reaction on metals were 26% off, mostly too low, which misses (rev-vdW-DF2 was 26% off, mostly too low, and misses). The 14 free-energy barriers to a layer's decomposition on metals were 51% off, mostly too high, which misses, and is no better than guessing one value for all (rev-vdW-DF2 was 50% off, and misses). The worst was four times too high, in a perfect layer that left its fragments no free site, and 3 more layers gave no value. The 10 chances that a precursor reacts at a collision were 4.2 decades off, too high in 8, which misses, and is no better than guessing one value for all (rev-vdW-DF2 was 4.0 decades off, too high in 8, and misses). About half of those references are our estimates from the dose that saturates a face, whereas the calculation is for its best site. The 12 chances that H₂ or CH₄ reacts at a collision with a metal were 1.6 decades off, too high in 12, which passes (rev-vdW-DF2 was 1.0 decades off, too high in 10, and passes). The 43 full layers' densities were 27% off, which misses. On metals the outcome was right for 42 of 43 molecules that react on heating, and 18 of 27 that leave whole, which misses. Another 5 of its slowest cases hadn't ended. No rate was checked for a precursor of Mo, Ru or Hf, on a native oxide, or for any precursor on a layer.", "In r²SCAN+rVV10, 39 bound states moved by 0.02 eV on average (1% of the binding), and by 0.2 eV at most. The tops of 34 fastest reactions moved by 0.11 eV (11% of the barrier): four were lower by 0.1 to 0.5 eV, and three were higher, the worst by 0.8 and 1.2 eV. Once a slower reaction's top fell by 0.5 eV, which made it the fastest. Both searches share their potentials and their rules for sites, so they can miss the same path.", "Outside the rates, energies are electronic ones, extrapolated to no smearing, with no zero-point, thermal or entropy terms and no spin–orbit coupling. They hold for this slab and coverage, and the slab's size wasn't varied for this case.", "The face is one ideal slab, without steps, defects or impurities other than any that its description names, and it carries one such molecule in each cell.", "These are calculated steps on ideal slabs, and no forecast of whether or where a film grows, even where the methods agree. A rule that we built on such steps called 22 of 50 published cases of selective deposition rightly (44%), where always saying “no selectivity” gets 25."], "binding": {"value": {"quantity": "adsorption energy, which is negative where it binds. With its sign turned it's the barrier to desorption, if none lies in the way of adsorption", "eV": {"r²SCAN+rVV10": -2.61, "optB88-vdW": -2.3, "rev-vdW-DF2": -2.27, "RPBE": -0.31}, "agreement": "The slab's 3 methods with dispersion agree on the sign, and span 0.34 eV, or 13% of r²SCAN+rVV10's value. RPBE, without dispersion, has the same sign as r²SCAN+rVV10."}, "relaxed_poses_above_the_lowest_in_r²SCAN+rVV10_eV": "0.00 (it reacted), 0.23 (it reacted), 1.69, 1.76, 1.81, 1.83, 1.89. These are the relaxations' own energies, before any search for a lower magnetic state.", "held_by": "2 bonds between its S and the face's W", "shortest_distances_Å": {"its S to the face's W": 2.42}, "states": {"the surface alone": {"bonded_neighbours_Å": {"W64": "10 W at 2.68 to 3.16", "W84": "10 W at 2.68 to 3.16"}, "bader_charges_e": {"W64": -0.06, "W84": -0.06}, "work_function_eV": 4.99, "d_band_centres_from_the_fermi_level_eV": {"W64": -0.19, "W84": -0.19}, "dipole_e_Å": 0.07}, "the free molecule": {"bonded_neighbours_Å": {"S93": "H111 1.34, C92 1.82"}, "bader_charges_e": {"S93": 0.0}, "homo_lumo_gap_eV": {"r²SCAN+rVV10": 5.35}}, "the bound molecule": {"bonded_neighbours_Å": {"W64": "S93 2.42, 10 W at 2.70 to 3.19", "W84": "S93 2.45, 10 W at 2.71 to 3.19", "S93": "H111 1.36, C92 1.87, W64 2.42, W84 2.45"}, "bader_charges_e": {"W64": 0.13, "W84": 0.13, "S93": -0.28, "sum over the atoms from the gas": -0.31}, "work_function_eV": 3.84, "dipole_e_Å": 1.02}}, "vibrations": {"method": "r²SCAN+rVV10, harmonic, with imaginary wavenumbers written as negative", "moving_atoms": "C8H18S", "zero_point_energy_less_the_reactants_eV": -0.03, "wavenumbers_per_cm": [3108, 3088, 3039, 3034, 3031, 3022, 3016, 3009, 3002, 2998, 2975, 2957, 2954, 2859, 2837, 2829, 2792, 2427, 1479, 1474, 1465, 1457, 1443, 1438, 1436, 1430, 1427, 1392, 1386, 1371, 1366, 1337, 1322, 1313, 1303, 1294, 1282, 1255, 1244, 1217, 1194, 1171, 1127, 1103, 1077, 1069, 1055, 1045, 1030, 1009, 979, 928, 904, 888, 822, 795, 734, 697, 691, 575, 564, 496, 475, 381, 321, 284, 272, 262, 229, 206, 179, 173, 156, 134, 127, 98, 76, 61, 59, 48, 29]}, "positions_Å": "W64 2.33 3.87 12.70; W84 2.49 1.07 12.71; C85 5.37 -5.97 16.11; C86 4.43 -4.80 16.35; C87 5.12 -3.45 16.20; C88 4.21 -2.27 16.46; C89 4.88 -0.92 16.26; C90 3.93 0.24 16.46; C91 4.54 1.59 16.13; C92 3.54 2.72 16.09; S93 2.32 2.50 14.69; H94 4.85 -6.93 16.12; H95 6.18 -5.99 16.84; H96 5.87 -5.87 15.12; H97 3.59 -4.85 15.65; H98 4.00 -4.87 17.35; H99 5.52 -3.37 15.16; H100 6.01 -3.40 16.84; H101 3.82 -2.33 17.49; H102 3.33 -2.34 15.80; H103 5.27 -0.88 15.22; H104 5.76 -0.82 16.90; H105 3.05 0.08 15.83; H106 3.56 0.25 17.50; H107 5.33 1.86 16.84; H108 5.05 1.52 15.15; H109 4.00 3.69 15.90; H110 2.92 2.77 16.99; H111 1.20 2.38 15.47"}, "reactions": [{"sort": "scission of its S–H bond", "equation": "OctSH → C₈H₁₇S* + H*, by S–H scission", "reacting_bonds": {"where_the_path's_search_began": "over one W atom", "bonds_to_break": ["S93–H111"], "pairs_that_the_search_drew_together": ["H111–W84", "S93–W84"]}, "outcome": "One saddle was found on the path.", "doubts": ["Some of these results are doubtful; see the notes after them."], "values": [{"quantity": "barrier, from the bound molecule to the highest saddle", "eV": {"r²SCAN+rVV10": 0.26, "optB88-vdW": 0.26, "rev-vdW-DF2": 0.24, "RPBE": 0.07}, "agreement": "The slab's 3 methods with dispersion span 0.02 eV, or 8% of r²SCAN+rVV10's value."}, {"quantity": "energy of the highest saddle, from the reactants apart", "eV": {"r²SCAN+rVV10": -2.35, "optB88-vdW": -2.04, "rev-vdW-DF2": -2.02, "RPBE": -0.24}, "agreement": "The slab's 3 methods with dispersion agree on the sign, and span 0.33 eV, or 14% of r²SCAN+rVV10's value. RPBE, without dispersion, has the same sign as r²SCAN+rVV10."}, {"quantity": "reaction energy with all the products on the surface, from the reactants apart", "eV": {"r²SCAN+rVV10": -4.17, "optB88-vdW": -3.72, "rev-vdW-DF2": -3.7, "RPBE": -1.96}, "agreement": "The slab's 3 methods with dispersion agree on the sign, and span 0.47 eV, or 11% of r²SCAN+rVV10's value. RPBE, without dispersion, has the same sign as r²SCAN+rVV10."}], "notes": ["In the potential, 11 of the 18 paths that were found reached the product with no saddle."], "states": [{"state": "the path's start", "is": "a minimum", "energy_eV": -2.47, "lengths_Å": {"S93–H111": 1.36, "H111–W84": 3.27, "S93–W84": 2.45}, "bonded_neighbours_Å": {"W84": "S93 2.45, 10 W at 2.71 to 3.20", "S93": "H111 1.36, C92 1.88, W64 2.42, W84 2.45", "H111": "S93 1.36"}, "bader_charges_e": {"W84": 0.12, "S93": -0.28, "H111": -0.02, "sum over the atoms from the gas": -0.33}, "work_function_eV": 3.84, "dipole_e_Å": 1.02, "other_bonds_since_the_reactants": "W64–S93 formed"}, {"state": "the saddle", "is": "a saddle", "energy_eV": -2.35, "lengths_Å": {"S93–H111": 1.43, "H111–W84": 3.25, "S93–W84": 2.42}, "imaginary_wavenumber_per_cm": 34, "bonded_neighbours_Å": {"W84": "S93 2.42, 10 W at 2.70 to 3.17", "S93": "H111 1.43, C92 1.87, W64 2.39, W84 2.42, W81 2.78", "H111": "S93 1.43"}, "bader_charges_e": {"W84": 0.12, "S93": -0.4, "H111": -0.05, "sum over the atoms from the gas": -0.41}, "work_function_eV": 3.99, "dipole_e_Å": 0.89, "other_bonds_since_the_reactants": "W64–S93 and W81–S93 formed"}, {"state": "the path's end", "is": "a minimum", "energy_eV": -4.17, "lengths_Å": {"S93–H111": 3.51, "H111–W84": 4.91, "S93–W84": 2.44}, "bonded_neighbours_Å": {"W84": "S93 2.44, 10 W at 2.71 to 3.19", "S93": "C92 1.86, W64 2.42, W84 2.44, W81 2.44", "H111": "W76 1.91, W81 1.99, W77 2.06"}, "bader_charges_e": {"W84": 0.15, "S93": -0.71, "H111": -0.48, "sum over the atoms from the gas": -1.14}, "work_function_eV": 4.18, "dipole_e_Å": 0.74, "other_bonds_since_the_reactants": "W64–S93, W76–H111, W77–H111, W81–S93 and W81–H111 formed"}], "vibrations_at_its_top": {"method": "r²SCAN+rVV10, harmonic, with imaginary wavenumbers written as negative", "moving_atoms": "C8H18S", "zero_point_energy_less_the_reactants_eV": -0.06, "wavenumbers_per_cm": [3104, 3071, 3063, 3037, 3027, 3020, 3014, 3005, 2999, 2996, 2991, 2971, 2967, 2955, 2908, 2880, 2852, 1806, 1489, 1486, 1481, 1470, 1454, 1451, 1449, 1440, 1435, 1389, 1385, 1382, 1375, 1338, 1328, 1320, 1307, 1296, 1290, 1258, 1243, 1229, 1195, 1183, 1128, 1100, 1074, 1068, 1060, 1036, 1023, 997, 971, 906, 902, 854, 824, 777, 736, 710, 699, 576, 547, 487, 468, 373, 319, 273, 268, 253, 233, 206, 174, 165, 136, 121, 97, 83, 76, 55, 53, 13, -43]}, "positions_Å": {"the saddle": "W64 2.34 3.89 12.68; W81 -0.21 2.72 12.65; W84 2.49 1.05 12.68; C85 11.19 2.39 16.78; C86 9.85 1.75 16.46; C87 8.68 2.72 16.62; C88 7.32 2.07 16.41; C89 6.16 3.05 16.53; C90 4.80 2.42 16.26; C91 3.67 3.42 16.43; C92 2.27 2.86 16.30; S93 1.82 2.46 14.53; H94 12.01 1.67 16.64; H95 11.23 2.74 17.82; H96 11.38 3.25 16.13; H97 9.85 1.37 15.43; H98 9.69 0.87 17.10; H99 8.80 3.54 15.90; H100 8.72 3.18 17.61; H101 7.19 1.24 17.12; H102 7.30 1.60 15.41; H103 6.32 3.88 15.83; H104 6.16 3.49 17.54; H105 4.79 2.01 15.23; H106 4.64 1.55 16.91; H107 3.74 3.87 17.43; H108 3.79 4.25 15.72; H109 1.51 3.58 16.60; H110 2.14 1.92 16.84; H111 0.42 2.37 14.82", "the path's end": "W64 2.34 3.88 12.68; W76 -2.72 1.62 12.65; W77 10.04 4.39 12.64; W81 -0.21 2.73 12.71; W84 2.51 1.06 12.68; C85 10.65 3.16 16.73; C86 9.35 2.38 16.60; C87 8.12 3.27 16.62; C88 6.81 2.50 16.54; C89 5.59 3.40 16.60; C90 4.28 2.65 16.39; C91 3.07 3.58 16.47; C92 1.73 2.91 16.21; S93 1.50 2.43 14.43; H94 11.52 2.50 16.63; H95 10.71 3.67 17.69; H96 10.73 3.92 15.95; H97 9.36 1.80 15.66; H98 9.29 1.63 17.40; H99 8.18 3.98 15.78; H100 8.13 3.89 17.53; H101 6.76 1.76 17.35; H102 6.79 1.92 15.61; H103 5.68 4.18 15.82; H104 5.56 3.94 17.55; H105 4.30 2.16 15.41; H106 4.18 1.85 17.13; H107 3.02 4.03 17.47; H108 3.19 4.41 15.76; H109 0.89 3.58 16.40; H110 1.60 1.98 16.78; H111 -1.90 2.96 13.74"}, "notes_on_the_results": {"doubts": ["In the saddle the molecule comes within 2.4 Å of its periodic image, so the values are those of a crowded layer."]}}, {"sort": "a reaction in which its S–H bond parts", "equation": "OctSH → C₈H₁₇S* + H*", "reacting_bonds": {"where_the_path's_search_began": "as in a pose that reacted while it was relaxed", "bonds_to_break": ["S93–H111"], "pairs_that_the_search_drew_together": ["S93–W69", "H111–W84"]}, "outcome": "One saddle was found on the path. The product has a lower form, which a learned potential found and DFT relaxed, and the way to it wasn't calculated. The reaction energy is that form's.", "doubts": ["Some of these results are doubtful; see the notes after them."], "values": [{"quantity": "barrier, from the bound molecule to the highest saddle", "eV": {"r²SCAN+rVV10": 0.36, "optB88-vdW": 0.34, "rev-vdW-DF2": 0.33, "RPBE": 0.1}, "agreement": "The slab's 3 methods with dispersion span 0.03 eV, or 8% of r²SCAN+rVV10's value."}, {"quantity": "energy of the highest saddle, from the reactants apart", "eV": {"r²SCAN+rVV10": -2.25, "optB88-vdW": -1.95, "rev-vdW-DF2": -1.93, "RPBE": -0.21}, "agreement": "The slab's 3 methods with dispersion agree on the sign, and span 0.32 eV, or 14% of r²SCAN+rVV10's value. RPBE, without dispersion, has the same sign as r²SCAN+rVV10."}, {"quantity": "reaction energy with all the products on the surface, from the reactants apart", "eV": {"r²SCAN+rVV10": -4.27, "optB88-vdW": -3.76, "rev-vdW-DF2": -3.77, "RPBE": -1.83}, "agreement": "The slab's 3 methods with dispersion agree on the sign, and span 0.51 eV, or 12% of r²SCAN+rVV10's value. RPBE, without dispersion, has the same sign as r²SCAN+rVV10."}], "states": [{"state": "the saddle", "is": "a saddle", "energy_eV": -2.25, "lengths_Å": {"S93–H111": 1.43, "S93–W69": 2.8, "H111–W84": 5.04}, "imaginary_wavenumber_per_cm": 72, "bonded_neighbours_Å": {"W69": "10 W at 2.66 to 3.17, S93 2.80", "W84": "10 W at 2.68 to 3.17", "S93": "H111 1.43, C92 1.86, W70 2.39, W65 2.41, W69 2.80", "H111": "S93 1.43"}, "bader_charges_e": {"W69": 0.0, "W84": -0.07, "S93": -0.39, "H111": -0.06, "sum over the atoms from the gas": -0.42}, "work_function_eV": 4.03, "dipole_e_Å": 0.86, "other_bonds_since_the_reactants": "W65–S93 and W70–S93 formed"}, {"state": "the settled product", "bonded_neighbours_Å": {"W69": "S93 2.44, 10 W at 2.70 to 3.23", "W84": "10 W at 2.68 to 3.17", "S93": "C92 1.86, W65 2.43, W69 2.44, W64 2.44", "H111": "W73 1.92, W72 2.02, W68 2.04"}, "bader_charges_e": {"W69": 0.14, "W84": -0.06, "S93": -0.73, "H111": -0.5}, "work_function_eV": 3.97, "dipole_e_Å": 0.91}], "notes_on_the_results": {"doubts": ["In the saddle the molecule comes within 2.4 Å of its periodic image, so the values are those of a crowded layer."]}}, {"sort": "scission of one of its C–H bonds", "equation": "OctSH → C₈H₁₇S* + H*, by C–H scission", "reacting_bonds": {"where_the_path's_search_began": "at a C bonded to one C and three H, over one W atom", "bonds_to_break": ["C85–H95"], "pairs_that_the_search_drew_together": ["H95–W66", "C85–W66"]}, "outcome": "One saddle was found on the path.", "doubts": ["Some of these results are doubtful; see the notes after them."], "values": [{"quantity": "barrier, from the bound molecule to the highest saddle", "eV": {"r²SCAN+rVV10": 0.83, "optB88-vdW": 0.93, "rev-vdW-DF2": 0.83, "RPBE": 1.11}, "agreement": "The slab's 3 methods with dispersion span 0.10 eV, or 12% of r²SCAN+rVV10's value."}, {"quantity": "energy of the highest saddle, from the reactants apart", "eV": {"r²SCAN+rVV10": -1.77, "optB88-vdW": -1.37, "rev-vdW-DF2": -1.44, "RPBE": 0.8}, "agreement": "The slab's 3 methods with dispersion agree on the sign, and span 0.40 eV, or 23% of r²SCAN+rVV10's value. RPBE, without dispersion, has the opposite sign to r²SCAN+rVV10."}, {"quantity": "reaction energy with all the products on the surface, from the reactants apart", "eV": {"r²SCAN+rVV10": -3.14, "optB88-vdW": -2.41, "rev-vdW-DF2": -2.59, "RPBE": -0.28}, "agreement": "The slab's 3 methods with dispersion agree on the sign, and span 0.73 eV, or 23% of r²SCAN+rVV10's value. RPBE, without dispersion, has the same sign as r²SCAN+rVV10."}], "states": [{"state": "the saddle", "is": "a saddle", "energy_eV": -1.77, "lengths_Å": {"C85–H95": 1.54, "H95–W66": 1.85, "C85–W66": 2.44}, "imaginary_wavenumber_per_cm": 1138, "bonded_neighbours_Å": {"W66": "H95 1.85, C85 2.44, 10 W at 2.74 to 3.19", "C85": "H96 1.09, H94 1.09, C86 1.52, W66 2.44", "H95": "W66 1.85"}, "bader_charges_e": {"W66": 0.28, "C85": -0.25, "H95": -0.19, "sum over the atoms from the gas": -0.68}, "work_function_eV": 3.77, "dipole_e_Å": 1.07, "other_bonds_since_the_reactants": "W64–S93 and W65–S93 formed"}, {"state": "the path's end", "is": "a minimum", "energy_eV": -3.14, "lengths_Å": {"C85–H95": 2.86, "H95–W66": 2.07, "C85–W66": 2.35}, "bonded_neighbours_Å": {"W66": "H95 2.07, C85 2.35, 10 W at 2.68 to 3.17", "C85": "H96 1.12, H94 1.14, C86 1.53, W66 2.35, W67 2.38, W71 2.45", "H95": "W78 1.89, W83 2.02, W66 2.07"}, "bader_charges_e": {"W66": 0.28, "C85": -0.52, "H95": -0.5, "sum over the atoms from the gas": -1.29}, "work_function_eV": 3.64, "dipole_e_Å": 1.18, "other_bonds_since_the_reactants": "W64–S93, W65–S93, W67–C85, W67–C86, W67–H98, W71–C85, W71–H94, W78–H95 and 1 more formed"}], "notes_on_the_results": {"doubts": ["In the saddle the molecule comes within 3.0 Å of its periodic image, so the values are those of a crowded layer."]}}], "other_sorts_that_were_searched": [{"sort": "scission of its C–S bond", "equation": "OctSH → SH* + C₈H₁₇*", "outcome": "The potential ranked it behind those above, so DFT didn't follow it."}], "rates": {"about": "Rates are by transition-state theory, from each named method's energies on r²SCAN+rVV10's structures, with a value for each temperature. The spread is the range of the methods' logarithms. rev-vdW-DF2 and optB88-vdW are close kin, so their agreement shows little. Gases are ideal, with their translation, rigid rotation, symmetry number and spin. Calculated vibrations are r²SCAN+rVV10's harmonic ones, of the whole molecule and of the surface's light atoms that it engages. A small imaginary one counts as real, and any under 50 cm⁻¹ is raised to that. Estimated vibrations come from a rule of ours, which turns a gas's rigid motions into soft vibrations and is fitted to calculated ones, so their prefactors are only typical ones. On 919 calculated states, most of them outside that fit, it misses the free energy's thermal part by 12% on average (about 13-fold in a rate at 280 °C), and by far more with bulky ligands, so it's shifted to match a like calculated state where there is one. Every site is taken to cover 0.2 nm², to match the calculated one, to ignore its neighbours and to trap each molecule that strikes it while it's empty. Desorption follows from that by detailed balance. “At once” marks a constant over kT/h, about 10¹³ s⁻¹, where this theory fails and no spread is given. A reaction's rate is how fast an unreacted site is converted for good, if that were its only reaction. A product can fall back until its by-product leaves, or until a further step uses it up, which is assumed to take a second. Only the time that a site spends unreacted is counted, so a rate can exceed that step's. An H atom that splits off an arriving molecule on a metal is assumed not to return. The rate includes the wait for a molecule, so it can't exceed the collisions, and methods that all reach that limit may still differ on the barrier. Tunnelling, other conformers and a weakly bound molecule's free gliding are left out, so the spread isn't the whole error. These are single steps on an ideal face, and not rates of growth.", "celsius": [150, 250, 350, 450], "gas_pressure_Pa": 10, "log10_collisions_with_a_site_per_second": [4.3, 4.3, 4.2, 4.2], "the_whole_molecule": {"vibrations": "calculated", "entropy_of_adsorption_J_per_mol_K_at_250_C_and_1_bar": -232, "desorption": {"log10_prefactor_per_second_at_250_C": 20.2, "arrhenius_activation_energy_eV_at_250_C": {"r²SCAN+rVV10": 2.6, "rev-vdW-DF2": 2.25, "optB88-vdW": 2.28}, "log10_rate_constant_per_second": {"r²SCAN+rVV10": [-10.8, -4.8, -0.8, 2.0], "rev-vdW-DF2": [-6.7, -1.5, 1.9, 4.4], "optB88-vdW": [-7.1, -1.8, 1.7, 4.2], "spread": [4.1, 3.3, 2.7, 2.4]}}, "log10_share_of_sites_taken_if_it_did_not_react": {"r²SCAN+rVV10": [0.0, 0.0, 0.0, 0.0], "rev-vdW-DF2": [0.0, 0.0, 0.0, -0.4], "optB88-vdW": [0.0, 0.0, 0.0, -0.3], "spread": [0.0, 0.0, 0.0, 0.4]}}, "reactions": [{"equation": "OctSH → C₈H₁₇S* + H*, by S–H scission", "vibrations": "calculated", "over_its_transition_state_from_the_bound_molecule": {"log10_prefactor_per_second_at_250_C": 12.7, "arrhenius_activation_energy_eV_at_250_C": {"r²SCAN+rVV10": 0.24, "rev-vdW-DF2": 0.23, "optB88-vdW": 0.24}, "log10_rate_constant_per_second": {"r²SCAN+rVV10": [9.8, 10.3, 10.7, 11.0], "rev-vdW-DF2": [10.0, 10.5, 10.8, 11.1], "optB88-vdW": [9.8, 10.3, 10.7, 11.0], "spread": [0.2, 0.2, 0.1, 0.1]}}, "log10_reverse_rate_constant_per_second": {"r²SCAN+rVV10": [-9.1, -5.0, -2.2, -0.2], "rev-vdW-DF2": [-7.6, -3.7, -1.1, 0.8], "optB88-vdW": [-7.6, -3.8, -1.2, 0.7], "spread": [1.5, 1.3, 1.1, 1.0]}, "log10_chance_that_a_colliding_molecule_reacts_before_it_leaves": {"r²SCAN+rVV10": [0.0, 0.0, 0.0, 0.0], "rev-vdW-DF2": [0.0, 0.0, 0.0, 0.0], "optB88-vdW": [0.0, 0.0, 0.0, 0.0], "spread": [0.0, 0.0, 0.0, 0.0]}, "log10_rate_per_site_per_second_if_it_were_the_only_reaction": {"r²SCAN+rVV10": [4.3, 4.3, 4.2, 4.2], "rev-vdW-DF2": [4.3, 4.3, 4.2, 4.2], "optB88-vdW": [4.3, 4.3, 4.2, 4.2], "spread": [0.0, 0.0, 0.0, 0.0]}}, {"equation": "OctSH → C₈H₁₇S* + H*", "vibrations": "calculated and estimated", "over_its_transition_state_from_the_bound_molecule": {"log10_prefactor_per_second_at_250_C": 12.8, "log10_rate_constant_per_second": {"r²SCAN+rVV10": [8.5, 9.4, 9.9, 10.3], "rev-vdW-DF2": [8.8, 9.6, 10.1, 10.5], "optB88-vdW": [8.7, 9.5, 10.0, 10.4], "spread": [0.3, 0.2, 0.2, 0.2]}}, "log10_rate_per_site_per_second_if_it_were_the_only_reaction": {"r²SCAN+rVV10": [4.3, 4.3, 4.2, 4.2], "rev-vdW-DF2": [4.3, 4.3, 4.2, 4.2], "optB88-vdW": [4.3, 4.3, 4.2, 4.2], "spread": [0.0, 0.0, 0.0, 0.0]}}, {"equation": "OctSH → C₈H₁₇S* + H*, by C–H scission", "vibrations": "calculated and estimated", "over_its_transition_state_from_the_bound_molecule": {"log10_prefactor_per_second_at_250_C": 12.7, "log10_rate_constant_per_second": {"r²SCAN+rVV10": [3.6, 5.3, 6.5, 7.3], "rev-vdW-DF2": [3.6, 5.3, 6.5, 7.4], "optB88-vdW": [2.4, 4.4, 5.7, 6.7], "spread": [1.2, 0.9, 0.8, 0.7]}}, "log10_rate_per_site_per_second_if_it_were_the_only_reaction": {"r²SCAN+rVV10": [3.5, 4.2, 4.2, 4.2], "rev-vdW-DF2": [3.5, 4.2, 4.2, 4.2], "optB88-vdW": [2.4, 4.0, 4.2, 4.2], "spread": [1.1, 0.2, 0.0, 0.0]}}]}, "run_times": ["placing of the adsorbate's starts, by geometry alone: 7 s on 4 vCPUs (Intel Xeon).", "relaxations with a learned potential, and not DFT, 2 runs (111 atoms): 4 to 26 s each on one shared H100.", "anneals by molecular dynamics, and relaxations with a learned potential, and not DFT, 4 runs (111 atoms): 44 to 90 s each on one shared H100.", "search for poses with the learned potential PET-MAD-S 1.6.0 and D3 (111 atoms): 1,047 s on 16 vCPUs (Intel Xeon).", "r²SCAN+rVV10 relaxation, with the learned potential PET-MAD choosing the steps, 10 runs (84 to 111 atoms): 83 to 627 s each on 32 vCPUs (AMD EPYC, Intel Xeon).", "r²SCAN+rVV10 single point, with a search for lower electronic states, 14 runs (84 to 111 atoms): 577 to 4,690 s each on 32 vCPUs (AMD EPYC, Intel Xeon).", "r²SCAN+rVV10 relaxation of a molecule in the DFT code, with the learned potential PET-MAD choosing the steps (27 atoms): 31 s on 8 vCPUs (AMD EPYC).", "r²SCAN+rVV10 single point of a molecule in the DFT code, with a search for lower electronic states (27 atoms): 34 s on 8 vCPUs (AMD EPYC).", "search for the step's paths with the learned potential PET-MAD and D3(BJ), 3 runs (111 atoms): 1,455 to 2,140 s each on 32 vCPUs (AMD EPYC).", "r²SCAN+rVV10 search for saddles and their ends in the DFT code, with the learned potential PET-MAD choosing the steps, 3 runs (111 atoms): 6,610 to 17,320 s each on 32 vCPUs (Intel Xeon).", "rev-vdW-DF2 single point of a molecule in the DFT code, with a search for lower electronic states (27 atoms): 80 s on 8 vCPUs (Intel Xeon).", "optB88-vdW single point of a molecule in the DFT code, with a search for lower electronic states (27 atoms): 24 s on 8 vCPUs (AMD EPYC).", "RPBE single point of a molecule in the DFT code, with a search for lower electronic states (27 atoms): 51 s on 8 vCPUs (Intel Xeon).", "rev-vdW-DF2 single point, with a search for lower electronic states, 3 runs (84 to 111 atoms): 379 to 528 s each on 32 vCPUs (AMD EPYC, Intel Xeon).", "optB88-vdW single point, with a search for lower electronic states, 3 runs (84 to 111 atoms): 460 to 603 s each on 32 vCPUs (AMD EPYC, Intel Xeon).", "RPBE single point, with a search for lower electronic states, 3 runs (84 to 111 atoms): 311 to 396 s each on 32 vCPUs (AMD EPYC).", "rev-vdW-DF2 single points on 3 structures in the DFT code, with a search for lower electronic states, 3 runs (111 atoms): 881 to 1,345 s each on 32 vCPUs (AMD EPYC, Intel Xeon).", "optB88-vdW single points on 3 structures in the DFT code, with a search for lower electronic states, 3 runs (111 atoms): 1,152 to 3,117 s each on 32 vCPUs (AMD EPYC, Intel Xeon).", "RPBE single points on 3 structures in the DFT code, with a search for lower electronic states, 3 runs (111 atoms): 1,230 to 2,865 s each on 32 vCPUs (Intel Xeon).", "r²SCAN+rVV10 force constants by finite differences in the DFT code, 24 runs (111 atoms): 794 to 6,636 s each on 32 vCPUs (AMD EPYC, Intel Xeon).", "r²SCAN+rVV10 force constants by finite differences in the DFT code (27 atoms): 2,225 s on 8 vCPUs (AMD EPYC)."]}